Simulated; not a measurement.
{"subject": "Diffusion of one V adatom on TiN(111), with a full layer of NH in the places of the next N", "series": ["Adatoms on TiN(111), with a full layer of NH in the places of the next N, in which the adatom changes"], "substrate": "The cell has Ti₄₈H₁₂N₄₈O₁₂ and one adatom, in 10.35 × 10.35 Å at 120°, and is 25.9 Å high. The slab was cut from the bulk crystal, with 7 atomic layers, of which 4 are Ti. The lowest 3 are held at the bulk's places. A held layer of O covers its back. Its lattice constants are r²SCAN+rVV10's. The full, ordered layer is an idealised ending. The clean slab was relaxed in each semilocal method, also from one random shake, which found nothing lower by over 0.02 eV.", "method": {"r²SCAN+rVV10": "Plane-wave PAW in the DFT code, with a cutoff of 570 eV (the middle of a smooth one), 3 × 3 k-points centred on Γ, Gaussian smearing of 0.15 eV extrapolated to zero, and a dipole correction. Spin is collinear, with a free moment. Each site and saddle is converged to 0.03 eV/Å on DFT's own forces, and each saddle's DFT curvature along its path is negative or nearly zero, unless a doubt says otherwise. Forces had an SCF tolerance of 1e-6 eV an atom, which is looser than the default. Each energy had the default, and the program's search for lower electronic states.", "rev-vdW-DF2": "Converged in the same way in the same cell, with a cutoff of 510 eV. Its points began at r²SCAN+rVV10's, and it had no search of its own for other sites or paths.", "RPBE": "Converged in the same way in the same cell, with a cutoff of 510 eV. Its points began at r²SCAN+rVV10's, and it had no search of its own for other sites or paths.", "search": "The learned potential PET-MAD-S v1.6.0 and then PET-OMat-S v1.0.0, corrected to this case's 192 r²SCAN+rVV10 points, proposed the structures. From 6 unlike places it found 16 sites and traced 73 paths between sites. Exchange with the surface's atoms isn't covered. Every energy here is DFT's, but which sites a saddle joins, and the stability of each point in other directions, rest on that corrected potential. Two uncorrected potentials also relaxed starts on and between the surface's caps, and gave no new low site.", "left_out": "The energies have no zero-point or thermal part, and no spin–orbit coupling. The cell is neutral, and the surface has no defects but those named."}, "known_errors": ["Against 87 measured barriers on flat faces, mostly of metals, r²SCAN+rVV10's median error is 26% (0.08 eV), more often too high than too low, which misses our mark of 20%. Between cases that share an adatom or a substrate and differ by over 0.1 eV, it has the right order in 169 of 186 pairs, with a mean error of 47% of the mean difference. The measurements have errors too, and those of different laboratories sometimes differ severalfold. Only 9 of them aren't on metals (Ge(001), Si(001), TiO2(110), graphene), and there the median error is 31% (0.09 eV), or 26% in PBEsol.", "Against 26 measured adsorption energies of metal atoms, nearly all on metals, r²SCAN+rVV10's median error is 26% (0.53 eV; always guessing the measured median gives 15%), and it binds too strongly in 21. That misses our mark of 10%.", "A harder search from other starts, begun on another potential, was made for 19 random cases of this sort (4 slower ones, on the less symmetric faces above all, had not ended, and may do worse). It changed 1 of 18 barriers by over 0.03 eV (+0.12 eV), and 3 more had a value in only one of the searches. Rearranged structures are only met by chance, and it met one over 0.1 eV below the usual search's lowest in 4 of those cases. In one its lowest site was 0.1 eV (3%) lower.", "Thicker or wider slabs of this sort weren't tried with an adatom."], "meanings": "An adsorption energy is from the clean slab and the free atom, and is negative where the atom binds. A barrier for hopping is the highest saddle on the lowest route that was found from the adatom's lowest site to a copy of it, less that site's energy. A structure counts as rearranged, and not as a site, if an atom of the slab has left its place, or if the adatom lies over 2 Å below where it would touch the slab from above (by covalent radii). Hydrogen isn't counted in that height, and at a site the hydrogens may have turned, and one may have left its atom, by up to 4.2 Å.", "doubts": ["Some of these results are doubtful; see the notes after them."], "energies_eV": {"adsorption energy": {"r²SCAN+rVV10": -4.571, "rev-vdW-DF2": -5.311, "RPBE": -4.492}, "adsorption energy in the rearranged structure": {"r²SCAN+rVV10": -4.713}}, "not_found": ["r²SCAN+rVV10 has no barrier for hopping in the easiest direction, as its search ended with no route whose site and highest saddle it had both matched to converged ones."], "agreement_between_methods": ["The adsorption energy spans 0.819 eV among these 3 methods, or 17% of their mean size.", "They agree on the sign of each energy that more than one of them gives."], "sites_and_saddles_in_r²SCAN+rVV10": {"lowest site": {"nearest_neighbours_A": "1 H at 1.72, 1 N at 1.81, 2 N at 1.94, 2 H at 2.42, 2 Ti at 2.71, 1 Ti at 2.79", "height_over_the_clean_slab's_outermost_atom_A": -0.03, "most_displaced_atom_of_the_slab": "H, by 2.41 Å, with its neighbours 1 V at 1.72 Å", "adatom's_Bader_charge_e": 1.65, "adatom's_Hirshfeld_moment_muB": 1.13, "cell's_moment_muB": 1.0, "change_in_the_work_function_eV": 0.85, "atoms_around_the_adatom_A": "V 0.00 0.00 0.00; H 0.14 0.00 1.71; N -1.57 0.00 -0.91; N 0.96 1.46 -0.83; N 0.96 -1.46 -0.83; H 1.24 -2.07 -0.06; H 1.24 2.08 -0.06; Ti -0.77 -1.53 -2.10; Ti -0.77 1.53 -2.10; Ti 1.89 0.00 -2.06; N 0.15 0.00 -3.29; H -1.59 2.97 0.03; H -1.59 -2.98 0.03; N -1.60 3.01 -0.98; N -1.60 -3.01 -0.98; H 3.58 0.00 0.05; N 3.60 0.00 -0.97; Ti -3.23 0.00 -1.98; Ti 1.85 -2.98 -2.08; Ti 1.85 2.98 -2.08"}, "rearranged structure": {"energy_over_the_lowest_site_eV": -0.142, "nearest_neighbours_A": "1 H at 1.71, 1 N at 1.79, 1 N at 1.80, 1 N at 1.92, 1 H at 2.45, 1 Ti at 2.65, 1 Ti at 2.71, 1 Ti at 2.72", "height_over_the_clean_slab's_outermost_atom_A": -0.1, "most_displaced_atom_of_the_slab": "H, by 2.32 Å, with its neighbours 1 V at 1.71 Å", "adatom's_Bader_charge_e": 1.73, "adatom's_Hirshfeld_moment_muB": 0.0, "change_in_the_work_function_eV": 0.79, "atoms_around_the_adatom_A": "V 0.00 0.00 0.00; H 0.05 -0.02 1.71; N 0.73 1.42 -0.83; N 0.73 -1.42 -0.83; N -1.77 0.01 -0.74; H -2.45 0.02 0.03; Ti 1.66 0.00 -2.06; Ti -1.00 -1.52 -2.01; Ti -1.00 1.53 -2.02; N -0.15 0.01 -3.25; H 3.28 0.03 0.09; H -1.84 -2.94 0.11; N 3.35 0.02 -0.92; H -1.82 2.97 0.10; H 2.68 -2.45 -0.04; N -1.87 -2.99 -0.91; N -1.87 3.01 -0.91; Ti 1.54 2.89 -1.92; Ti 1.50 -2.89 -1.97; Ti -3.54 0.01 -2.00"}}, "clean_surface": {"work_function_eV": {"r²SCAN+rVV10": 2.51, "rev-vdW-DF2": 2.86, "RPBE": 2.53}, "top_layer's_d_band_centre_from_the_Fermi_level_eV": {"r²SCAN+rVV10": {"Ti": 1.07}}}, "free_atom": {"moment_muB": {"r²SCAN+rVV10": 5.0, "rev-vdW-DF2": 5.0, "RPBE": 5.0}, "has_fractional_occupations_in": ["rev-vdW-DF2"], "note": "Each is that method's lowest state, while the real atom has 3 unpaired electrons (by ASE's table)."}, "notes_on_the_results": {"doubts": ["The search in r²SCAN+rVV10 stopped at its limit of paths or time, with rival routes untraced, so a barrier may be too high.", "The search met a structure in which the atom has gone beneath the surface, or displaced or reacted with its atoms, and which is 0.14 eV lower in r²SCAN+rVV10. So any barriers are those of a metastable adatom, and the barrier to that structure, which wasn't calculated, may be lower.", "At the lowest site one N–H bond has gone from 1.01 to 3.13 Å, with that H 1.72 Å from the adatom. So the adsorption energy includes a partial or whole reaction with the surface, and a hop may break and remake such bonds.", "The methods give the adatom unlike spins at its lowest site, with 1.1 μB in r²SCAN+rVV10, 0.0 μB in rev-vdW-DF2 and 0.3 μB in RPBE."]}, "run_times": ["r²SCAN+rVV10 relaxation of a clean slab (120 atoms): 717 s on 16 vCPUs (AMD EPYC).", "search for sites and paths on the learned potential PET-MAD-S v1.6.0 (121 atoms): 1,705 s on 8 vCPUs (AMD EPYC).", "r²SCAN+rVV10 single points that steer the search in the DFT code, 18 runs (121 atoms): 15 to 32 s each on one H100.", "search for sites and paths on the learned potential PET-MAD-S v1.6.0, corrected to the DFT points so far, 3 runs (121 atoms): 2,031 to 3,298 s each on 8 vCPUs (AMD EPYC, Intel Xeon).", "r²SCAN+rVV10 points that settle a minimum, and its search for lower states, in the DFT code, 12 runs (121 atoms): 88 to 184 s each on one H100.", "r²SCAN+rVV10 points that settle a saddle, and its search for lower states, in the DFT code, 11 runs (121 atoms): 47 to 103 s each on one H100.", "search for sites between the caps, on the learned potential PET-MAD-S v1.6.0 (121 atoms): 80 s on 16 vCPUs (AMD EPYC).", "search for sites between the caps, on the learned potential PET-OMAD-S v1.0.0 (121 atoms): 74 s on 16 vCPUs (AMD EPYC).", "search for sites and paths on the learned potential PET-OMat-S v1.0.0, corrected to the DFT points so far (121 atoms): 11,195 s on 8 vCPUs (AMD EPYC).", "search for sites and paths on the learned potential PET-OMat-S v1.0.0, corrected to the DFT points so far, 5 runs (121 atoms): 5,029 to 19,599 s each on 16 vCPUs (AMD EPYC, Intel Xeon).", "r²SCAN+rVV10 single point of a clean slab, with the search for lower states, in the DFT code (120 atoms): 526 s on 16 vCPUs (AMD EPYC).", "r²SCAN+rVV10 states of a free atom in the DFT code (1 atoms): 83 s on 8 vCPUs (AMD EPYC).", "rev-vdW-DF2 relaxation of a clean slab, 2 runs (120 atoms): 29 to 290 s each on 16 vCPUs (AMD EPYC).", "rev-vdW-DF2 single point of a clean slab, with the search for lower states, in the DFT code (120 atoms): 359 s on 16 vCPUs (AMD EPYC).", "rev-vdW-DF2 states of a free atom in the DFT code (1 atoms): 82 s on 8 vCPUs (AMD EPYC).", "rev-vdW-DF2 points that settle a minimum, and its search for lower states, in the DFT code (121 atoms): 52 s on one H100.", "RPBE relaxation of a clean slab, 2 runs (120 atoms): 26 to 281 s each on 16 vCPUs (AMD EPYC).", "RPBE single point of a clean slab, with the search for lower states, in the DFT code (120 atoms): 257 s on 16 vCPUs (AMD EPYC).", "RPBE states of a free atom in the DFT code (1 atoms): 34 s on 8 vCPUs (AMD EPYC).", "RPBE points that settle a minimum, and its search for lower states, in the DFT code (121 atoms): 44 s on one H100."]}